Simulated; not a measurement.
{"formula": "Nb4Co4Si7", "space_group": "I4/mmm", "property": "surface energy and work function", "of": {"face": "(1 0 0)", "termination": "2 Si, with Si at 0.11 Å beneath it as cut"}, "method": {"name": "r²SCAN on a slab", "program": "dft", "known_error": "In our r²SCAN tests, work functions were 0.2 eV too low on average and up to 0.7 (37 faces of 16 crystals), and five elements' mean surface energies within 21% of measurement; compounds' are untested."}, "notes": ["The slab has no spin, so any moment that Co would take up at the face is left out.", "The surface stress is rough: in our test on one face of a metal, it went from 0.8 to 1.9 N/m with the mesh and the thickness.", "The slab is bare and stoichiometric. A learned potential (PET-OMat) chose its cut and starting positions, from which r²SCAN relaxed it. A reconstruction may have been missed, and no other thickness was tried."], "caution": "Some of these results are doubtful; see the notes after them.", "values": {"surface_energy_J_per_m2": 2.29, "work_function_eV": 4.82, "tensile_surface_stress_averaged_over_directions_N_per_m": 3.3, "outer_atoms_move_out_from_slab_middle_A": {"Si": 0.01}}, "structure": {"cell": {"a": 12.49, "c": 4.948}, "sites": [["Nb", "8h", 0.3659, 0.3659, 0], ["Nb", "8i", 0.1916, 0, 0], ["Co", "16k", 0.1487, 0.6487, 0.25], ["Si", "4e", 0, 0, 0.2508], ["Si", "8h", 0.2092, 0.2092, 0], ["Si", "8i", 0.4054, 0, 0], ["Si", "8j", 0.2007, 0.5, 0]], "relaxed_in": "r²SCAN", "starting_structure": "a calculated one from the Materials Project", "slab": {"atoms": 60, "thickness_A": 12.5, "surface_cell": {"a": 4.95, "b": 12.49, "gamma": 90.0}}}, "ground_state": {"method": "r²SCAN", "program": "dft", "energy_above_hull_meV_per_atom": 0, "magnetic_order": "none"}, "notes_on_the_results": {"notes": ["Relaxing moves Si atoms by up to 1.1 Å, so the values are of a face that has rearranged, and may no longer end as it was cut.", "The cut breaks 25.9 Nb–Co (2.99 Å), 22.7 Nb–Si (2.66 to 2.82 Å) and 12.9 Co–Si (2.29 Å) bonds per nm², for the two new faces together."]}, "run_times": {"this_property": ["The learned potential PET-OMat, first guess at the structure, which DFT may not use (30 atoms): 14 s on 4 vCPUs (AMD EPYC).", "The learned potential PET-OMat, screening and relaxations of candidate slabs, 4 runs: from 53 s (at most 112 atoms, 1 face) to 3.1 min (at most 200 atoms, 6 faces) on 16 vCPUs (AMD EPYC), summing to 7.2 min.", "r²SCAN relaxation in a fixed cell, 5 runs (cell with vacuum): from 73 s (60 atoms, 24 k-points, 6 steps) to 5.5 min (60 atoms, 32 k-points, 5 steps) on 16 vCPUs, summing to 16 min.", "r²SCAN single point, 4 runs: from 2.7 min (60 atoms, 55 k-points, cell with vacuum) to 8.0 min (30 atoms, 528 k-points) on 4 vCPUs (Intel Xeon), summing to 19 min.", "r²SCAN single point, 4 runs (cell with vacuum): from 96 s (90 atoms, 36 k-points) to 4.6 min (60 atoms, 66 k-points) on 16 vCPUs, summing to 14 min.", "Together these used 11 vCPU-hours.", "These runs were for 5 cuts of its faces together."]}}